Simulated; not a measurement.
{"fragment": "AlH(CH3)", "formula": "AlCH4", "covered_by": "CH3*, 10 in the cell, or 8.6 a nm²", "face": "Al₃Sc(111)", "about": "Part of a network of reactions for the thermal atomic layer deposition of Al3Sc on itself. The slab was cut from the crystal at rev-vdW-DF2's lattice (a = 4.094 Å), and is 7.3 Å thick, with its lowest 50% of atoms held and Al and Sc outermost. In rev-vdW-DF2 it had the lowest surface energy of 9 endings of 5 low-index faces that aren't polar, each in its smallest cell, at chemical potentials midway between those of the film's equilibria with its two neighbouring solids. In rev-vdW-DF2's tests of this slab with Cl, CO and an adatom, a finer k-mesh than the energies' moved an energy of adsorption by up to 0.03 eV (2.3%), a wider cell (where the site was the same) by 0.04 eV (2.8%), and more held layers by 0.11 eV (7.6%), where the percentages are of those energies' mean size.", "method": "Plane-wave PAW DFT in our DFT code. rev-vdW-DF2 made the structures and vibrations, from starts that learned potentials proposed, and r²SCAN+rVV10, optB88-vdW and RPBE are single points on those structures. optB88-vdW is close kin to rev-vdW-DF2, so their agreement shows little. RPBE has no dispersion, so it binds large fragments too weakly, to the slab and to each other. A star marks what is adsorbed. Energies are electronic, with no zero-point energy unless they say so. PET-MAD ran with D3 dispersion. The slab is Al48Sc16, with its lowest 32 atoms held, in a cell of 1.16 nm² by 25 Å, with a dipole correction. Its k-mesh is 2×2 shifted for structures and 3×3 shifted for energies, which are extrapolated from a Gaussian smearing of 0.2 eV. Each energy had a search for lower electronic states. rev-vdW-DF2's also tested for a magnet, and the other methods have spin only where it found one. In a bond or a structure the slab's atoms are marked (s) and the layer's (l), and z is from the slab's highest atom under the layer alone. Atoms count as bonded within 1.22 times the sum of their covalent radii plus 0.1 Å, and hollows of different stacking aren't told apart. Wavenumbers are with the slab held still, so by the reduced mass the stretch of a bond to one of its atoms is too low, by up to about half where that atom is much the lighter. The layer is held still too, so the stretch of a heavy atom's bond to one of its light atoms can be several times too low. The layer's copies are spectators, and whatever the equation names is added to them. Every structure has that same count, which stay whole on the slab but are arranged anew, and its energy is taken against the layer alone, as its own search arranged it, which needn't be the lowest way. What is added can squeeze the spectators into the rest of a small cell, which can cost more than on a wide face at this coverage. Only a metal atom that is added, bare or in a complex, may bond to spectators, and not if one of its ligands is their like. Any other bond to one counts as another species, and so as another step. Whether such a layer would form, or last at a process's temperature, isn't tested here.", "the_layer_alone_in_rev-vdW-DF2": {"copies_by_their_bonds": {"C to 1 Al and 1 Sc": 10}}, "known_errors": ["Against 9 binding energies of H, O and small molecules on Ru, Rh and Ir, derived from measurements, the mean absolute error was 0.33 eV (29% of the mean size) in rev-vdW-DF2, 0.49 (43%) in r²SCAN+rVV10, 0.33 (29%) in optB88-vdW and 0.29 (25%) in RPBE. In rev-vdW-DF2, all of them were too strong. RPBE's error is mostly that of NH₃ and two alkanes, which it binds too weakly or not at all. In rev-vdW-DF2, 7 differences between them of over 0.2 eV (0.61 on average) were 25% off, and 100% had the right sign. So rev-vdW-DF2 missed our pass mark (0.2 eV and 25%, with differences under 50% off and 85% right in sign). Trends between faces are barely tested. No measured case had a halogen, a precursor or a large ligand, or was on Mo or a compound.", "In all 26 whole reactions that were checked against tabulated enthalpies (of metal halides, carbonyls and RuO₄), all four methods put the way from the gaseous precursor to the film too far uphill, by a mean 1.6 to 1.9 eV a molecule (47% to 57% of the mean size). Their spread doesn't show this error, and how it's shared among the steps is unknown.", "That check is of clean faces. Among spectators only two values were checked, water's binding among O on Ru and CO's barrier to burning among O on Rh (with 0.44 of a layer, against the measured 0.5), and the mean absolute error was 0.18 eV (20% of the mean size) in rev-vdW-DF2, 0.33 (37%) in r²SCAN+rVV10, 0.18 (21%) in optB88-vdW and 0.27 (30%) in RPBE. These are too few for a pass.", "A lower arrangement may exist. A fragment that is no step's reactant has seldom had such a start.", "Of 161 random states and tops on covered faces, a search twice as long from another seed found one lower by over 0.1 eV for 29 (18%), by 1.12 eV at most, and only a higher one for 25. It found one for 1 of the 2 that had none.", "In 14 random cases with no spin in the narrower cells, VASP's r²SCAN+rVV10 gave the saddles' heights over their two ends within 0.008 eV of this program's on average (1.0% of their mean size), and 0.04 eV at worst."], "search": "The learned potential PET-MAD relaxed 64 starts, and then 32 changes to the lowest. Some were set aside, as a spectator rose out of contact with the slab (39 starts); it bonded to a spectator (2 starts); it broke up (1 start). Another learned potential relaxed the lowest again. DFT relaxed 5 of the proposed structures.", "reaction": "Al(solid) + CH4(g) → AlH(CH3)*", "its_energy_eV": {"covered": {"rev-vdW-DF2": 1.24, "r²SCAN+rVV10": 1.38, "optB88-vdW": 1.07, "RPBE": 1.93, "range": "0.86 eV, 61% of their mean size (0.31 eV without RPBE)", "signs": "agree"}, "clean": {"rev-vdW-DF2": -0.32, "r²SCAN+rVV10": -0.3, "optB88-vdW": -0.45, "RPBE": 0.06}}, "rise_from_the_clean_face_eV": {"rev-vdW-DF2": 1.56, "r²SCAN+rVV10": 1.68, "optB88-vdW": 1.52, "RPBE": 1.87, "range": "0.35 eV, 21% of their mean size (0.16 eV without RPBE)", "signs": "agree"}, "in_rev-vdW-DF2": {"bonded": "Al to 2 Al and 1 Sc; H to 1 Sc", "bonded_on_the_clean_face": "Al to 2 Al and 1 Sc; H to 1 Sc", "bonds_to_the_slab_Å": {"Al1–Al(s)": [2.57, 2.98], "Al1–Sc(s)": [2.72], "H6–Sc(s)": [1.99]}, "own_bonds_Å": {"Al1–C2": 1.97, "C2–H3": 1.1, "C2–H4": 1.1, "C2–H5": 1.1, "Al1–H6": 1.67}, "bader_charge_e": "not given, as its basins were doubtful", "work_function_eV": {"the_layer_alone": 3.47, "with_it": 3.67}, "wavenumbers_cm-1": "47 75 106 140 194 211 605 619 634 675 1146 1171 1396 1399 1514 2928 2995 3026", "to_the_nearest_spectators_Å": ["H6–C(l) 2.69", "Al1–H(l) 2.76", "Al1–H(l) 2.77"], "structure_Å": "Al1 0.00 0.00 1.97; C2 0.30 -0.28 3.89; H3 -0.58 -0.78 4.33; H4 1.19 -0.89 4.13; H5 0.40 0.69 4.40; H6 -1.48 0.71 1.67; Sc(s) -1.00 1.38 -0.15; Al(s) 1.88 1.31 0.05; Al(s) 0.40 -1.12 -0.31; C(l) -3.86 1.74 2.36; H(l) -0.25 -2.73 2.30; H(l) 2.59 -0.97 2.17"}, "doubts": ["Some of these results are doubtful; see the notes after them."], "notes_on_the_results": {"doubts": ["In rev-vdW-DF2 1 of 5 starts of AlH(CH3)* on the clean face didn't stay as they were. The lowest of those became Al(CH3)* + H*, 0.14 eV above the given state, which may be short-lived."]}, "run_times": ["a search for a fragment's layers with the learned potential PET-MAD (128 atoms): 4,426 s on 16 vCPUs (AMD EPYC).", "anneals by molecular dynamics, and relaxations with a learned potential, and not DFT (104 atoms): 67 s on one shared H100.", "relaxations with a learned potential, and not DFT, 2 runs (104 to 110 atoms): 1 s each on one shared H100.", "rev-vdW-DF2 relaxation of a slab in our DFT code, 10 runs (104 to 110 atoms): 49 to 259 s each on 16 vCPUs (AMD EPYC, Intel Xeon).", "rev-vdW-DF2 single point on a slab in our DFT code, with a search for lower electronic states, 3 runs (104 to 110 atoms): 62 to 482 s each on 16 vCPUs (AMD EPYC, Intel Xeon).", "a search for a fragment's poses with the learned potential PET-MAD (70 atoms): 200 s on 16 vCPUs (AMD EPYC).", "a search for a fragment's poses among spectators with the learned potential PET-MAD (110 atoms): 698 s on 16 vCPUs (AMD EPYC).", "r²SCAN+rVV10 single point on a slab in our DFT code, with a search for lower electronic states, 2 runs (104 to 110 atoms): 99 to 109 s each on 16 vCPUs (AMD EPYC).", "optB88-vdW single point on a slab in our DFT code, with a search for lower electronic states, 2 runs (104 to 110 atoms): 33 to 35 s each on 16 vCPUs (AMD EPYC).", "RPBE single point on a slab in our DFT code, with a search for lower electronic states, 2 runs (104 to 110 atoms): 38 to 69 s each on 16 vCPUs (AMD EPYC, Intel Xeon).", "rev-vdW-DF2 force constants of an adsorbate by finite differences in our DFT code (110 atoms): 326 s on 16 vCPUs (AMD EPYC)."]}